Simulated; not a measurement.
{"formula": "Fe2RhGa", "space_group": "F-43m", "property": "magnetic ground state among collinear orders", "method": {"name": "r²SCAN", "program": "dft", "known_error": "On metals of V to Ni other than oxides and halides in our tests, it told rightly whether a magnet has a net moment or is an antiferromagnet in 82 of 96, made strong magnets' net moments 14% too large on average, and gave moments to 13 of 22 that have no magnetic order. Its competing phases and elements may have used any of our builds. Put on one zero, their energies agreed within 0.13 meV per atom in nine of ten, but about one magnetic run in fifty ended in another state."}, "notes": ["The moments are spins alone, and a site's is that within a sphere whose radius is about 0.4 of its atom's shortest bond.", "A label such as Fe1 counts that element's sites, in the structure's order.", "Moments that are too large can reverse the polarisation's sign, as they do in iron.", "r²SCAN puts the magnetic metals Cr, Fe and Co too low in energy beside many of their compounds, so one that has been made can seem unstable, most of all where that element is among its competing phases.", "In our tests r²SCAN made most magnetic metals' net moments too large, a few by over half. A weak moment can be several times too large, and even a large one may not be real."], "caution": "Some of these results are doubtful; see the notes after them.", "values": {"magnetic_order": "ferromagnetic", "kind_of_order_is_decided_in_this_method": true, "net_moment_μB_per_formula_unit": 5.59, "magnetisation_T": 1.28, "site_moments_μB": {"Fe1": 2.55, "Fe2": 2.98, "Rh": 0.42, "Ga": -0.08}, "spin_polarisation_at_fermi_level_percent": -43, "list_of_orders": [{"order": "parallel spins", "energy_meV_per_magnetic_atom": 0}, {"order": "spins opposed in 1/4 of the Fe1–Fe2 pairs at 2.55 Å, none of the Fe2–Fe2 pairs at 4.16 Å and 1/4 of the Fe1–Fe2 pairs at 4.88 Å", "energy_meV_per_magnetic_atom": 89}, {"order": "spins opposed in 1/4 of the Fe1–Fe2 pairs at 2.55 Å, half of the Fe2–Fe2 pairs at 4.16 Å and 7/12 of the Fe1–Fe2 pairs at 4.88 Å", "energy_meV_per_magnetic_atom": 127}, {"order": "spins opposed in all of the Fe1–Fe2 pairs at 2.55 Å, none of the Fe2–Fe2 pairs at 4.16 Å and all of the Fe1–Fe2 pairs at 4.88 Å", "energy_meV_per_magnetic_atom": 419}]}, "structure": {"cell": {"a": 5.888}, "sites": [["Fe", "4a", 0, 0, 0], ["Fe", "4c", 0.25, 0.25, 0.25], ["Rh", "4b", 0.5, 0.5, 0.5], ["Ga", "4d", 0.75, 0.75, 0.75]], "relaxed_in": "r²SCAN", "starting_structure": "a calculated one from the Open Quantum Materials Database"}, "ground_state": {"method": "r²SCAN", "program": "dft", "energy_above_hull_meV_per_atom": 73}, "notes_on_the_results": {"notes": ["By their coarse meshes of k-points, the list's energies can be several meV off.", "The polarisation is averaged over about 0.1 eV, and is negative since it favours the minority spin.", "This is the lowest state found from ten collinear starts. The list's distances and energies, per Fe, are from rougher runs with fewer k-points, on the structure relaxed from parallel spins. With the two compared states relaxed and with the full k-points, the best other state of short period (spins opposed in 1/4 of the Fe1–Fe2 pairs at 2.55 Å, half of Fe2–Fe2 at 4.16 Å and 3/4 of Fe1–Fe2 at 4.88 Å) lies 130 meV per Fe higher. An order that turns over less often, as with two layers up and two down, or unevenly, as with one spin in four, lies closer to parallel spins, at +73 meV per Fe with the full k-points, but isn't counted as the best other state. The list leaves out further states, from +142 up."]}}